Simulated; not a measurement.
{"what": "The passage of one K atom through monolayer 1H-MoS₂ with a vacancy of one Mo and three of its S neighbours (cut from the upper face).", "series": ["Metals through monolayer 1H-MoS₂ with a vacancy of one Mo and three of its S neighbours (cut from the upper face) (the metal changes)", "K through openings in monolayer 1H-MoS₂ (the opening changes)"], "method": "Plane-wave PAW DFT in our DFT code, with a smooth cutoff about 450 eV, Gaussian smearing of 0.01 eV, a dipole correction and a search for lower electronic states at each minimum and top. Structures, and every value that names no other method, are from r²SCAN+rVV10 on Γ alone, at its own lattice constant. The values of HSE06+rVV10, rev-vdW-DF2, RPBE are single points at those structures, and not their own minima or saddles. HSE06's rVV10 has our DFT code's own fitted damping. RPBE has no dispersion. Each value under energies includes the change that r²SCAN+rVV10 gave on a Γ-centred 3×3 k-mesh. The periodic cell is neutral, with one guest, and the sheet free-standing, with no substrate, metal film or field. Energies are static, with no zero-point or thermal terms, and with collinear spin and no spin–orbit coupling.", "search": "The learned potential PET-MAD-S 1.6 proposed the structures: it dropped the atom on up to ten spots of each face (or of one, where they're alike) and put it at 16 random places in the sheet, all within 2.4 Å of the defect's middle, and relaxed 13 ways through, of which 1 had its minima relaxed in DFT. The minima and tops given here were then relaxed in r²SCAN+rVV10, with every atom free and the cell fixed, the tops by a climbing elastic band. The atom was also dropped into the widest channel in r²SCAN+rVV10 itself. The path is the lowest over all those hops, which may be joined through copies by symmetry. Hops that looked far lower than the highest weren't climbed. No path was tried on which the atom stays behind in place of one of the sheet's, so a lower route may exist.", "lab_check": "The barriers are unchecked, as we found no measured one for a metal's passage through a known opening. Against related measurements, mostly on supported sheets or bulk crystals, r²SCAN+rVV10 missed two of our marks. Taking a top under the free atom's energy plus 0.3 eV as passable, it gave 4 of 5 reported outcomes (3 of them inferred with DFT's help), but not the only one that was blocked, Au at bilayer silica. For K on graphene it gave a binding 46% (0.46 eV) stronger, and a height just over 7% lower, than those on graphite, against marks of 25% and 7%. It met our marks on 6 bond lengths in graphene's holes (1.2% off on average; 4 are EXAFS fits of N-doped carbon powders) and on adatoms' sites and magnetism (5 of 6 right, but not Co's site).", "known_errors": "The search can miss a lower path or minimum. A second one, with other random starts and twice the effort, moved 5 of 58 random cases' barriers by over 0.1 eV: one down by 0.4 eV (53%), and four up by 8 to 14%. Another learned potential led DFT to a barrier over 0.1 eV lower in 2 of 27 (by 4 to 5%), and to such a deeper minimum in 1 of 28 (by 7% of its binding). Cells about twice as large moved 10 barriers by 0.05 eV on average (1.5% of their mean, but 45% of the smallest), and their binding energies by up to 7%, though the cases that depend most on the k-mesh weren't among them. In 4 cases VASP, on the same structures, differed by up to 0.02 eV in the barrier (at most 8%) and up to 0.13 eV in the binding energy (29% of that one).", "definitions": "A minimum counts if the guest has pulled none of the sheet's atoms from its place and lies within 3.2 Å of the defect's axis, or else only where no other was found. A landing is the lowest such one that an atom dropped from that side relaxed into, which can lie within the sheet, or at which the proposed paths stopped at over 2.1 Å from the middle on that side, if the way from there has the same top. A barrier is the path's top over that landing, so it leaves out the energy to get away again afterwards. The binding energy is the free atom's and the empty sheet's, less that of the deepest minimum that counts, which needn't lie on the path. A height is over the sheet's middle plane, as that lies about the atom. The solid metal is bcc K.", "empty_sheet": {"cell": "Mo26S51", "unstrained_lattice_constant_A": 3.172, "faces_are_alike": false, "widest_straight_channel_radius_to_the_nuclei_A": 1.73, "cell_moment_muB": {"r²SCAN+rVV10": 0.0, "HSE06+rVV10": 0.0, "rev-vdW-DF2": 0.0, "RPBE": 0.0}, "highest_filled_and_lowest_empty_level_from_the_upper_vacuum_eV": {"r²SCAN+rVV10": [-5.88, -4.88], "HSE06+rVV10": [-6.18, -4.74]}, "about": "This is the lowest form that was found from starts near the plain cut. One whose atoms have hopped to other sites could be lower.", "largest_move_as_the_opening_relaxed_A": 2.43, "rebuilt": "Its lowest form that was found, which is used here, has moved one S from a height of -1.6 to 0.8 Å."}, "free_atom_moment_muB": {"r²SCAN+rVV10": 1.0, "HSE06+rVV10": 1.0, "rev-vdW-DF2": 1.0, "RPBE": 1.0}, "energies": {"barrier_from_above_eV": {"r²SCAN+rVV10": 3.5, "HSE06+rVV10": 3.23, "rev-vdW-DF2": 3.4, "RPBE": 3.57}, "barrier_from_below_eV": {"r²SCAN+rVV10": 3.51, "HSE06+rVV10": 3.23, "rev-vdW-DF2": 3.41, "RPBE": 3.56}, "binding_energy_eV": {"r²SCAN+rVV10": 3.02, "HSE06+rVV10": 3.0, "rev-vdW-DF2": 2.71, "RPBE": 2.36}, "top_over_the_free_atom_eV": {"r²SCAN+rVV10": 0.49, "HSE06+rVV10": 0.23, "rev-vdW-DF2": 0.7, "RPBE": 1.21}, "deepest_minimum_over_the_solid_metal_eV": {"r²SCAN+rVV10": -2.1}, "top_over_the_solid_metal_eV": {"r²SCAN+rVV10": 1.41}, "deepest_minimum_over_an_adatom_on_the_perfect_sheet_eV": {"r²SCAN+rVV10": -1.08, "HSE06+rVV10": -1.08, "rev-vdW-DF2": -1.09, "RPBE": -1.14}, "top_over_an_adatom_on_the_perfect_sheet_eV": {"r²SCAN+rVV10": 2.43, "HSE06+rVV10": 2.15, "rev-vdW-DF2": 2.32, "RPBE": 2.43}}, "agreement": {"barrier_from_above": "The 4 functionals span 0.34 eV (10% of r²SCAN+rVV10's value), and agree on the sign.", "binding_energy": "The 4 functionals span 0.66 eV (22% of r²SCAN+rVV10's value), and agree on the sign.", "top_over_the_free_atom": "The 4 functionals span 0.98 eV (200% of r²SCAN+rVV10's value), and agree on the sign."}, "rates": {"about": "log₁₀ of the passages a second of an atom at the upper landing, by Arrhenius's law with an assumed, and not calculated, attempt frequency of 10¹³ per second. It leaves out getting away on the far side, and the atom's leaving by easier ways.", "at_100_C": {"r²SCAN+rVV10": -34.3, "HSE06+rVV10": -30.6, "rev-vdW-DF2": -32.9, "RPBE": -35.2, "spread_in_decades": 4.6}, "at_400_C": {"r²SCAN+rVV10": -13.2, "HSE06+rVV10": -11.2, "rev-vdW-DF2": -12.5, "RPBE": -13.7, "spread_in_decades": 2.5}}, "landing_from_above": {"height_A": 3.05, "nearest_neighbours_A": {"S": [3.32, 3.4], "Mo": [3.64, 3.73]}, "guest_hirshfeld_moment_muB": 0.01, "guest_bader_charge_e": 0.89, "largest_move_of_a_sheet_atom_A": 0.38, "cell_moment_muB": {"r²SCAN+rVV10": 1.0, "HSE06+rVV10": 1.0, "rev-vdW-DF2": 1.0, "RPBE": 1.0}, "highest_filled_and_lowest_empty_level_from_the_upper_vacuum_eV": {"r²SCAN+rVV10": [-4.77, -4.34], "HSE06+rVV10": [-5.15, -4.18]}}, "landing_from_below": {"height_A": -3.27, "nearest_neighbours_A": {"S": [3.26, 3.35, 3.37], "Mo": [3.68, 3.72]}, "guest_hirshfeld_moment_muB": 0.01, "guest_bader_charge_e": 0.89, "largest_move_of_a_sheet_atom_A": 0.27, "cell_moment_muB": {"r²SCAN+rVV10": 1.0, "HSE06+rVV10": 1.0, "rev-vdW-DF2": 1.0, "RPBE": 1.0}, "highest_filled_and_lowest_empty_level_from_the_upper_vacuum_eV": {"r²SCAN+rVV10": [-5.45, -5.06], "HSE06+rVV10": [-5.81, -4.91]}}, "top_of_the_path": {"height_A": -0.41, "nearest_neighbours_A": {"S": [2.74, 2.75, 2.82], "Mo": [3.17, 3.18, 3.34, 3.37, 3.51, 3.51]}, "guest_hirshfeld_moment_muB": 0.02, "guest_bader_charge_e": 0.72, "largest_move_of_a_sheet_atom_A": 1.17, "cell_moment_muB": {"r²SCAN+rVV10": 1.0, "HSE06+rVV10": 1.0, "rev-vdW-DF2": 1.0, "RPBE": 1.0}, "highest_filled_and_lowest_empty_level_from_the_upper_vacuum_eV": {"r²SCAN+rVV10": [-5.71, -5.39], "HSE06+rVV10": [-5.96, -5.22]}, "energy_of_bending_the_sheet_alone_eV": 2.45}, "path": {"about": "From above to below, in r²SCAN+rVV10, without the finer mesh. Energies count from the landing from above, and the images' include the smearing's entropy.", "steps": [{"minimum_eV": 0.0, "height_A": 3.05, "nearest_neighbours_A": {"S": [3.32, 3.4], "Mo": [3.64, 3.73]}}, {"hop": "climbed", "top_eV": 3.5, "images_height_A": [3.05, 2.99, 2.37, 1.68, 0.71, -0.41, -1.62, -2.8, -3.27], "images_eV": [0.0, 0.16, 0.61, 1.37, 2.57, 3.5, 2.67, 0.69, 0.0], "images_cell_moment_muB": [1.0, 1.0, 1.0, 1.0, 1.0, 1.0, 1.0, 1.0, 1.0]}, {"minimum_eV": 0.0, "height_A": -3.27, "nearest_neighbours_A": {"S": [3.26, 3.35, 3.37], "Mo": [3.68, 3.72]}}], "crosses_this_far_from_the_axis_A": 0.2}, "structures": {"about": "Cartesian positions in Å, from r²SCAN+rVV10, of the guest and of 24 of the sheet's atoms about its way.", "cell": [[14.276, 8.242, 0.0], [-14.276, 8.242, 0.0], [0.0, 0.0, 17.0]], "empty": ["Mo 3.17 0.05 -0.02", "S 4.70 -0.86 1.54", "S 4.72 -0.91 -1.57", "S -3.02 1.74 1.44", "S -3.20 1.85 -1.69", "S 1.18 -0.68 0.83", "Mo -1.60 2.76 -0.19", "S 0.07 1.60 -1.20", "S -1.56 4.50 1.46", "Mo 1.65 2.79 -0.08", "S 3.13 1.86 1.53", "S 3.20 1.80 -1.61", "S 1.57 4.56 1.51", "Mo -1.59 -2.82 -0.08", "S -0.04 -3.64 1.53", "S 0.04 -3.67 -1.61", "Mo 1.54 -2.77 -0.02", "S 3.09 -3.64 1.54", "S 3.15 -3.63 -1.57", "S -3.16 -3.64 1.51", "S -3.14 -3.70 -1.62", "S -4.68 -0.89 1.46", "Mo -3.19 0.00 -0.19", "S -1.35 -0.86 -1.20"], "landing_from_above": ["K -1.57 -0.99 2.98", "Mo 3.15 0.05 0.02", "S 4.71 -0.86 1.56", "S 4.70 -0.91 -1.54", "S -2.97 1.68 1.42", "S -3.17 1.84 -1.70", "S 1.19 -0.71 1.00", "Mo -1.56 2.76 -0.18", "S 0.07 1.49 -1.08", "S -1.55 4.50 1.47", "Mo 1.64 2.77 -0.05", "S 3.13 1.87 1.57", "S 3.18 1.79 -1.59", "S 1.56 4.57 1.53", "Mo -1.67 -2.75 -0.20", "S -0.11 -3.56 1.47", "S 0.08 -3.62 -1.62", "Mo 1.60 -2.73 0.01", "S 3.12 -3.65 1.57", "S 3.18 -3.62 -1.56", "S -3.18 -3.60 1.46", "S -3.20 -3.73 -1.68", "S -4.66 -0.93 1.43", "Mo -3.17 -0.06 -0.25", "S -1.48 -0.92 -1.55"], "landing_from_below": ["K 1.35 -0.86 -3.10", "Mo 3.14 0.02 0.05", "S 4.73 -0.86 1.57", "S 4.69 -0.93 -1.54", "S -3.02 1.72 1.43", "S -3.19 1.85 -1.71", "S 1.22 -0.72 1.09", "Mo -1.60 2.75 -0.19", "S 0.07 1.53 -1.13", "S -1.57 4.50 1.46", "Mo 1.64 2.77 -0.05", "S 3.13 1.87 1.57", "S 3.16 1.75 -1.58", "S 1.56 4.57 1.52", "Mo -1.65 -2.78 -0.14", "S -0.09 -3.59 1.50", "S 0.09 -3.60 -1.59", "Mo 1.63 -2.72 0.06", "S 3.14 -3.67 1.58", "S 3.17 -3.60 -1.55", "S -3.18 -3.62 1.48", "S -3.17 -3.71 -1.66", "S -4.66 -0.91 1.43", "Mo -3.18 0.00 -0.22", "S -1.45 -0.91 -1.44"], "top_of_the_path": ["K 0.20 -0.14 -0.39", "Mo 3.30 -0.14 0.32", "S 4.92 -0.94 1.79", "S 4.73 -1.01 -1.37", "S -2.83 1.62 1.18", "S -3.19 1.83 -1.86", "S 1.73 -1.00 1.81", "Mo -1.53 2.92 -0.43", "S 0.04 2.16 -1.89", "S -1.52 4.50 1.35", "Mo 1.56 2.94 -0.25", "S 2.97 1.91 1.53", "S 3.10 1.56 -1.48", "S 1.49 4.60 1.44", "Mo -1.80 -2.82 -0.28", "S -0.21 -3.49 1.51", "S 0.21 -3.45 -1.48", "Mo 1.80 -2.78 0.33", "S 3.28 -3.80 1.79", "S 3.24 -3.58 -1.37", "S -3.25 -3.59 1.43", "S -3.30 -3.81 -1.74", "S -4.67 -0.94 1.35", "Mo -3.31 -0.14 -0.44", "S -1.87 -1.13 -1.91"]}, "run_times": ["relaxation with r²SCAN+rVV10 in our DFT code (3 atoms): 6 s on 8 vCPUs (AMD EPYC).", "starting structures, relaxed by the learned potential PET-MAD-S 1.6 (77 atoms): 66 s on 4 vCPUs (AMD EPYC).", "r²SCAN+rVV10 relaxations in our DFT code, with searches for lower electronic states, 34 runs (77 to 78 atoms): 94 to 564 s each on 16 vCPUs (AMD EPYC, Intel Xeon).", "a search for resting places and paths, by the learned potential PET-MAD-S 1.6 (78 atoms): 806 s on 8 vCPUs (Intel Xeon).", "r²SCAN+rVV10 climbing elastic band in our DFT code, with a search for lower electronic states at its top (78 atoms): 1,507 s on 16 vCPUs (AMD EPYC).", "single points in our DFT code, with searches for lower electronic states, by r²SCAN+rVV10, rev-vdW-DF2, RPBE, 5 runs (1 to 78 atoms): 61 to 2,317 s each on 16 vCPUs (AMD EPYC, Intel Xeon).", "HSE06+rVV10 single point in our DFT code, started from r²SCAN+rVV10's, with searches for lower electronic states, 5 runs (1 to 78 atoms): 13 to 110 s each on one H200.", "single points in our DFT code, with searches for lower electronic states, by r²SCAN+rVV10 (77 atoms): 363 s on 16 vCPUs (Intel Xeon).", "r²SCAN+rVV10 relaxation of the solid metal in our DFT code (1 atoms): 17 s on 8 vCPUs (AMD EPYC)."]}